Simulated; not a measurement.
{"defect": "a dangling bond on N, backed by three Ga", "passivant": "S in place of the N", "place": "1.0 Å into the GaN from interface 2, the N face, (000-1), of GaN under SiO₂", "stack": "SiO₂ on the polar faces of GaN", "series": ["one dangling bond's passivants (at H174, a dangling bond on N, backed by three Ga) in a stack of SiO₂ on the polar faces of GaN, by the passivant", "S in place of the N on the dangling bonds in a stack of SiO₂ on the polar faces of GaN"], "model": "The clean cell has 266 atoms and is 11.5 × 11.5 Å in the plane. It repeats 12 Å of GaN and 13 Å of amorphous SiO₂, with no vacuum. In the plane the GaN has r²SCAN's lattice constant (a = 3.184 Å). The film is one small, fully bonded network of about 2.3 g/cm³, which stands in for the glass. Interface 1 has 12 Ga–O bonds to the film. Interface 2 has seven N–Si and four N–Ga bonds to the film, with four Ga atoms in the film beside it. Both faces' bonding was chosen by counting electrons, to fill every bond and to offset the crystal's polarisation. The cell has one threefold Ga atom and three threefold O atoms. The cell is one of 48 networks that were annealed by switching bonds under a model of springs, with six H atoms on chosen sorts of site. The learned potential PET-MAD relaxed the lowest, and r²SCAN chose among eight for a low energy, a clean gap, a small field in the channel and a usual density. The cell was aged until 47 anneals and pushes with PET-MAD proposed nothing that r²SCAN put 0.01 eV lower. r²SCAN then relaxed its atoms and its period. A real interface has many local structures, and this is only one.", "method": "Plane-wave PAW DFT in our DFT code, with waves that fade out about a cutoff of 510 eV and end at 561, the one k-point (¼, ¼, ¼) and 0.01 eV of Gaussian smearing. The meta-GGA r²SCAN and the screened hybrid HSE06 each relaxed all the atoms, at a fixed lattice. The learned potential PET-MAD, which knows no charge, relaxed 12 starts of the bare defect and 17 with the passivant, and proposed their forms. Rough neutral single points, and then the relaxed states' orbitals, suggested which charges could be stable with the Fermi level between about -1.1 and 4.8 eV on HSE06's scale below. No charge past ±4 was tried, nor past ±2 in a cell that differs from the clean one only by an O atom or an added H. r²SCAN relaxed the likeliest forms, and any that were built by rule, with the charge +1, 0 or −1 when bare and +4, +3, +2, +1 or 0 with the passivant. HSE06 relaxed the lowest of them, and further starts. Each charge's lowest state was then solved again with a free spin and a search for lower electronic states. A charge counts only if it stays at the defect, and its periodic images are removed by this study's own solution of Komsa and Pasquarello's model for layered dielectrics. The single points are only of the charges that HSE06 holds. So small a cell can't show a shallow level. A layer's band edges are calculated apart, in the same functional on a k-mesh, and lined up by the potential at its inner atoms. They are the bulk material's, and lack a thin layer's confinement, though a monolayer's are those of the lone sheet. A crystal's have r²SCAN's shift from spin–orbit coupling, which nothing else has, and a glass's lie in the tails of its bands. No energy has vibrations or temperature.", "known_errors": "Against 10 measured activation energies of H₂'s reaction with dangling bonds and of the H's loss, with zero-point terms, HSE06 was 0.35 eV off on average (16% of their size). That missed our marks, but beat predicting no change between like cases. The others' mean misses were: HISS 0.36 eV (17%), r²SCAN 0.39 eV (18%). At the Si and Ge of a channel, its barriers counted from H₂ in the gas were on average 0.33 eV too low (21%), and its energies to free an H atom 0.48 eV too high (18%). Some of the measured barriers count from H₂ dissolved in the oxide, which could move that first error by 0.1 eV (6%) either way. Those are all in Si, SiGe, SiC or SiO₂, and no other material's, passivant's or step's energy was checked. r²SCAN's anharmonic X–H stretches were on average 2.6% from 12 measured ones, some of them on free surfaces. That failed our check, as it did no better between like cases than predicting no change. Against 10 measured levels of dangling bonds at Si and SiC under SiO₂, HSE06 was 0.58 eV off on average (28% of the gap). That failed our check, as it did no better between like cases than predicting no change. On Si its +1/0 levels were on average 0.31 eV too low (28%), and its 0/−1 levels 0.13 eV too high (12%). On SiC those of a C adatom over a second-layer C, which may not be the measured centre, were 2.01 eV too high (62%). On the hollow site, which was tried afterwards, its +1/0 level was 0.43 eV too low (13%), and its 0/−1 level 0.92 eV too high (28%). Against 46 measured levels of main-group defects in bulk crystals, placed in the middle of such stacks' channels, HSE06 gave a value for 43, and was 0.13 eV off on average (7% of the gap). That missed our marks, but beat predicting no change between like cases. Against 24 measured levels of transition metals placed likewise, HSE06 was 0.18 eV off on average (13% of the gap). That passed our check. Against 9 measured levels in insulators, which are less surely assigned, HSE06 gave a value for 7, and was 0.54 eV off on average (8% of the insulator's calculated gap), mostly too low. That missed our marks, but beat predicting no change between like cases. Against 36 measured valence offsets at insulators, HSE06 was 0.73 eV off on average (36% of their size), mostly too low. That missed our marks, but beat predicting no change between like cases. HSE06's isotropic hyperfine couplings were a median of 22% from 9 measured ones. That missed our marks, but beat predicting no change between like cases. This stack's HSE06 barrier for holes from GaN into amorphous SiO₂, at its (0001) face, is 1.16 eV (53%) under the median of 4 laboratories' measurements, which span 1.4 eV. This stack's HSE06 barrier for holes from GaN into amorphous SiO₂, at its (000-1) face, is 1.60 eV (60%) under the median of 2 laboratories' measurements, which span 1.1 eV. This stack's HSE06 barrier for electrons from GaN into amorphous SiO₂, at its (0001) face, is 0.31 eV (11%) over one laboratory's measurement. This stack's HSE06 barrier for electrons from GaN into amorphous SiO₂, at its (000-1) face, is 1.10 eV (52%) over one laboratory's measurement. A 4×4 k-mesh moved r²SCAN's formation energies of seven defects by up to 0.03 eV (about 1%) in a stack on Si that is 12 Å wide, and a Si vacancy's by 0.18 eV (about 5%) in one of 11 Å. The search for forms had one round unless the method says two, and it can miss a lower one, above all in a glass. After one round, a harder search put some charge over 0.1 eV lower in r²SCAN in 18 of 70 random defects, by 0.55 eV on average (19% of those formation energies) and up to 1.3. After two, a third round did so in 8 of 50 others, by 0.47 eV on average (23% of those formation energies) and up to 1.0. A state with fewer than two unpaired electrons had our DFT code's light search for lower electronic states, and its standard one lowered none of 180 such states. In 139 defects, VASP's r²SCAN levels on the same structures differed by 0.02 eV on average (0.8% of the first layer's HSE06 gap). In 73 cases drawn at random, a wider search from another seed found a passivated form over 0.1 eV lower in r²SCAN for 21, by up to 3.44 eV (74% of its binding energy). In 69 cases, VASP's r²SCAN binding energy on the same structures differed by 0.03 eV on average (0.5%).", "notes": ["Where a charge has rebonded, that goes into its binding and reaction energies too.", "With the passivant: In HSE06's charge +2 every held start rebonded, so that the defect left the site at which it was made, or spread into the glass. A level to a charge that stayed includes that rearrangement, which needn't be undone when the carrier returns.", "With the passivant: At a level outside the gap of GaN, one of the two charges would in time give its carrier to those bands. It stays at the defect here, since this thin cell's gap is wider or its own atoms hold it."], "conventions": "Edges, levels and orbitals count from each functional's own valence edge of GaN, where that layer comes nearest to the bare defect. A built-in field makes that edge vary with depth, which moves any energy that changes the charge. A binding energy is what it takes to remove the passivant, and a reaction energy is negative where passivation gives energy off. A solid element has its r²SCAN structure, a dense k-mesh, and no spin unless it's Cr, Mn, Fe, Co or Ni. An energy at an edge or at mid-gap has the Fermi level there in GaN, and each defect in its lowest held charge. Atoms keep their numbers in the clean stack, added ones follow those, and z runs across the layers. Each near atom is at its periodic image nearest the defect, so a bond may cross the cell's edge. An IAO charge is an atom's charge in our DFT code's intrinsic atomic orbitals.", "band_edges_eV": {"HSE06": {"GaN": {"valence": 0.0, "conduction": 3.21}, "amorphous SiO₂": {"valence": -1.06, "conduction": 6.41}}, "HISS": {"GaN": {"valence": 0.0, "conduction": 4.06}, "amorphous SiO₂": {"valence": -1.29, "conduction": 7.25}}, "TASK": {"GaN": {"valence": 0.0, "conduction": 3.11}, "amorphous SiO₂": {"valence": -0.89, "conduction": 7.6}}, "r²SCAN": {"GaN": {"valence": 0.0, "conduction": 2.36}, "amorphous SiO₂": {"valence": -0.76, "conduction": 5.6}}, "G₀W₀ from HSE06, in the bulk crystal, on HSE06's scale, with no like correction to the defect's levels": {"known_error": "G₀W₀'s edges aren't shown to be better than the hybrids'. It has no vertex terms or vibrations, its gap of Si is 1.41 eV, or 26% over the 1.12 measured at room temperature, and a start from r²SCAN made seven crystals' gaps 6 to 15% narrower.", "GaN": {"valence": -0.8, "conduction": 3.11}}}, "reaction_energy_at_mid-gap_eV": {"exchanging atoms with orthorhombic S₈ and N₂ molecules": {"HSE06": -1.61, "HISS": -1.68, "r²SCAN": -1.41}}, "effect on the gap of GaN": {"bare, it has a deep level in the gap; with the passivant, it is neutral across the gap": ["HSE06", "TASK", "r²SCAN"], "bare, it has a deep level in the gap; with the passivant, it has a deep level in the gap, with a charge that has rebonded": ["HISS"]}, "lowest_held_charges_as_the_Fermi_level_rises_through_that_gap": {"bare": {"HSE06": ["0", "−1"], "HISS": ["0", "−1"], "TASK": ["0", "−1"], "r²SCAN": ["0", "−1"]}, "passivated": {"HSE06": ["0"], "HISS": ["+2", "0"], "TASK": ["0"], "r²SCAN": ["0"]}}, "charge_transition_levels_eV": {"bare": {"0/−1": {"HSE06": 1.68, "HISS": 2.1, "TASK": 1.19, "r²SCAN": 1.17}}, "passivated": {"+2/+1": {"HSE06": -0.08, "HISS": 0.1, "TASK": -0.81}, "+1/0": {"HSE06": -0.07, "HISS": 0.02, "TASK": -0.47}}}, "agreement_of_the_functionals": {"all_give_the_reaction_with_the_elements_one_sign": true}, "bare_at_mid-gap_in_HSE06": [{"charge": "0", "net_spin_moment_mu_B": 1, "atoms": [{"atom": "N15", "bonds_angstrom": {"Ga29": 1.92, "Ga22": 1.921, "Ga30": 1.924}, "bond_angles_degrees": [113.0, 119.2, 119.4], "iao_charge": -0.57, "iao_charge_in_the_clean_stack": -0.83}], "largest_move_of_a_host_atom_angstrom": {"within 5 Å": 0.19, "beyond": 0.02}, "hirshfeld_spins": {"N15": 0.76}, "hyperfine_couplings_MHz": [{"atom": "N15", "isotope": "N-14", "isotropic": 36.8, "principal_values": [-3.4, -3.4, 117.4]}, {"atom": "Ga29", "isotope": "Ga-69", "isotropic": -114.2, "principal_values": [-116.9, -115.1, -110.5]}, {"atom": "Ga22", "isotope": "Ga-69", "isotropic": -107.8, "principal_values": [-110.4, -108.2, -104.9]}, {"atom": "Ga30", "isotope": "Ga-69", "isotropic": -96.5, "principal_values": [-99.1, -96.9, -93.5]}], "localised_orbitals": [{"eV": 2.28, "spin": "down", "filling": 0.0, "share_on_the_near_atoms": 0.93, "largest_shares": {"N15": 0.69}}], "included_correction_for_periodic_images_eV": 0.0}], "passivated_in_HSE06": [{"charge": "+2", "net_spin_moment_mu_B": 0, "atoms": [{"atom": "S267", "bonds_angstrom": {"O166": 1.679, "Ga30": 2.294, "Ga29": 2.458, "Ga22": 2.463}, "bond_angles_degrees": [83.6, 96.5, 99.2, 99.6, 129.9, 130.0], "iao_charge": 0.41}, {"atom": "Ga165", "bonds_angstrom": {"O167": 1.773, "O168": 1.787, "N9": 1.912}, "bond_angles_degrees": [108.2, 108.7, 120.0], "iao_charge": 1.19, "iao_charge_in_the_clean_stack": 1.15}, {"atom": "O166", "bonds_angstrom": {"S267": 1.679, "Si208": 1.749}, "bond_angles_degrees": [110.3], "iao_charge": -0.67, "iao_charge_in_the_clean_stack": -0.87}], "new_bonds_angstrom": {"Ga22–S267": 2.46, "Ga29–S267": 2.46, "Ga30–S267": 2.29, "O166–S267": 1.68, "O172–Si192": 1.99}, "broken_bonds_angstrom": {"Ga165–O166": 2.32}, "largest_move_of_a_host_atom_angstrom": {"within 5 Å": 0.67, "beyond": 0.3}, "localised_orbitals": [{"eV": 1.86, "spin": "both", "filling": 0.0, "share_on_the_near_atoms": 0.82, "largest_shares": {"S267": 0.34, "O166": 0.18, "Ga22": 0.08, "Ga29": 0.08}}], "included_correction_for_periodic_images_eV": 0.51}, {"charge": "+1", "net_spin_moment_mu_B": 1, "atoms": [{"atom": "S267", "bonds_angstrom": {"Ga30": 2.271, "Ga29": 2.312, "Ga22": 2.315}, "bond_angles_degrees": [98.3, 102.3, 102.5], "iao_charge": 0.04}, {"atom": "O166", "bonds_angstrom": {"Si208": 1.647, "Ga165": 1.869}, "bond_angles_degrees": [119.9], "iao_charge": -0.7, "iao_charge_in_the_clean_stack": -0.87}], "new_bonds_angstrom": {"Ga22–S267": 2.31, "Ga29–S267": 2.31, "Ga30–S267": 2.27}, "largest_move_of_a_host_atom_angstrom": {"within 5 Å": 0.25, "beyond": 0.14}, "hirshfeld_spins": {"S267": 0.39, "O166": 0.34}, "hyperfine_couplings_MHz": [{"atom": "S267", "isotope": "S-33", "isotropic": 133.9, "principal_values": [89.0, 90.1, 222.7]}, {"atom": "O166", "isotope": "O-17", "isotropic": -96.3, "principal_values": [-219.0, -35.3, -34.6]}, {"atom": "Ga29", "isotope": "Ga-69", "isotropic": -52.9, "principal_values": [-65.6, -64.7, -28.3]}, {"atom": "Ga22", "isotope": "Ga-69", "isotropic": -52.8, "principal_values": [-61.3, -61.1, -36.0]}], "localised_orbitals": [{"eV": 0.47, "spin": "down", "filling": 0.0, "share_on_the_near_atoms": 0.86, "largest_shares": {"S267": 0.37, "O166": 0.31}}], "included_correction_for_periodic_images_eV": 0.11}, {"charge": "0", "net_spin_moment_mu_B": 0, "atoms": [{"atom": "S267", "bonds_angstrom": {"Ga29": 2.221, "Ga22": 2.234, "Ga30": 2.245}, "bond_angles_degrees": [98.2, 102.2, 102.7], "iao_charge": -0.14}], "new_bonds_angstrom": {"Ga22–S267": 2.23, "Ga29–S267": 2.22, "Ga30–S267": 2.24}, "largest_move_of_a_host_atom_angstrom": {"within 5 Å": 0.37, "beyond": 0.19}, "included_correction_for_periodic_images_eV": 0.0, "near_atoms_angstrom": {"S267": [0.0, 0.0, 0.0], "Ga29": [-0.48, -1.96, 0.92], "Ga22": [1.94, 0.54, 0.97], "Ga30": [-1.33, 1.4, 1.15], "O166": [-1.44, 1.54, -1.87], "O164": [1.55, -1.6, -2.01], "O216": [2.33, 1.0, -1.7], "N14": [-3.02, 0.82, 0.48], "N6": [3.16, -0.75, 0.11], "Si208": [-2.81, 0.98, -1.31], "N9": [-0.85, 3.13, 0.52], "N3": [0.93, -3.13, 0.38], "N13": [-2.27, -2.38, 0.15], "N1": [2.25, 2.38, 0.49], "Si179": [2.76, -0.58, -1.79], "O255": [-2.91, -0.57, -1.67], "N44": [-0.45, -1.81, 2.89]}}], "charges_tried_and_not_held_with_the_passivant": {"r²SCAN": {"+4": "a hole lay in the stack's own filled states, wholly or in part", "+3": "the charge or a change of bonds went elsewhere in the stack", "+2": "a hole lay in the stack's own filled states, wholly or in part", "+1": "a hole lay in the stack's own filled states, wholly or in part"}}, "run_times": ["r²SCAN relaxation in our DFT code, 20 runs (265 to 266 atoms): 59 to 2,880 s each on 16 vCPUs (AMD EPYC, AMD EPYC 9R45, Intel Xeon).", "search of the defect's forms with the learned potential PET-MAD, 2 runs (265 atoms): 176 to 180 s each on 16 vCPUs (AMD EPYC).", "r²SCAN single point with a search for lower states in our DFT code, 6 runs (265 to 266 atoms): 203 to 1,877 s each on 16 vCPUs (AMD EPYC, Intel Xeon).", "r²SCAN rough single points on the proposed forms in our DFT code, 3 runs (265 atoms): 121 to 244 s each on 16 vCPUs (Intel Xeon).", "HSE06 relaxation in our DFT code, 3 runs (265 to 266 atoms): 371 to 2,267 s each on 16 vCPUs (AMD EPYC, Intel Xeon).", "HSE06 single point with a search for lower states in our DFT code, 4 runs (265 to 266 atoms): 41 to 72 s each on one H200.", "HSE06 relaxation in our DFT code, 3 runs (265 atoms): 22 to 31 s each on one H200.", "HISS single point with a search for lower states in our DFT code, 3 runs (265 to 266 atoms): 55 to 93 s each on one H200.", "TASK single point with a search for lower states in our DFT code, 3 runs (265 to 266 atoms): 142 to 531 s each on 16 vCPUs (AMD EPYC, Intel Xeon).", "HSE06 relaxation in our DFT code (265 atoms): 2,077 s on 32 vCPUs (Intel Xeon).", "HSE06 single point with a search for lower states in our DFT code, 3 runs (265 atoms): 932 to 1,958 s each on 32 vCPUs (AMD EPYC, Intel Xeon).", "HISS single point with a search for lower states in our DFT code, 3 runs (265 atoms): 57 to 65 s each on one H100.", "TASK single point with a search for lower states in our DFT code, 3 runs (265 atoms): 13 to 18 s each on one H100."]}